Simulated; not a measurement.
{"formula": "CaMg(PO4)F", "space_group": "C2/c", "property": "lattice thermal conductivity", "of": {"temperature_K": 600}, "method": {"name": "the phonons' Boltzmann equation with three-phonon, four-phonon and isotope scattering, and wave-like tunnelling between branches, on forces from r²SCAN", "program": "The DFT code, phono3py 4.13 and FourPhonon 1.3, with our own scripts for the force constants", "known_error": "In our tests near 300 K, some in PBEsol, crystals that were too anharmonic for this method or had imaginary modes came out at 0.3 to 4 times the measured value."}, "notes": ["The crystal is taken as perfectly ordered, and any mixing of its elements on one kind of site, as in a solid solution, would usually lower the conductivity, and greatly if their masses differ widely.", "An element's sites are numbered in the order in which the structure lists them.", "Wavevectors q are in the reciprocal axes of the conventional cell.", "The remaining notes are on the crystal's structure and ground state.", "The gap in r²SCAN is typically 20 to 30% too narrow, by our tests."], "caution": "Some of these results are doubtful; see the notes after them.", "values": {"conductivity_W_per_m_K": null}, "structure": {"cell": {"a": 6.517, "b": 8.733, "c": 6.918, "beta": 112.48}, "sites": [["Ca", "4e", 0, 0.337, 0.25], ["Mg", "4a", 0, 0, 0], ["P", "4e", 0, 0.679, 0.25], ["O", "8f", 0.1083, 0.2197, 0.6312], ["O", "8f", 0.1707, 0.4279, 0.9097], ["F", "4e", 0, 0.0838, 0.25]], "relaxed_in": "r²SCAN", "starting_structure": "a calculated one from the Materials Project"}, "ground_state": {"method": "r²SCAN", "program": "dft", "energy_above_hull_meV_per_atom": 0, "magnetic_order": "none"}, "notes_on_the_results": {"notes": ["The conductivity isn't settled, since at 600 K the calculated widths of its phonons are on average 12.6% of their frequencies, and we trust this perturbation theory only up to 8%. The fitted force constants give no imaginary phonon.", "The solution itself came to 1.53 W/(m K), as a mean over directions. That and the figures below may be far off, and count as no values. In our tests, crystals that were too anharmonic mostly came out at 0.4 to 0.9 times their measured conductivities, but CuI at 4 times. The force constants were fitted to the forces in 86 randomly displaced supercells, with Born charges found by perturbation theory with r²SCAN.", "By direction, the solution came to 1.46 W/(m K) along a, 1.61 along b and 1.55 along c.", "The heat capacity is 3.23 MJ/(m³ K). In displacements as large as classical thermal motion's, the cubic forces are 19% of the harmonic ones. The strongest bonds set that figure, which says little of a loosely held atom. Over all the modes, most of which carry little heat, the phonons' widths are on average 12.6% of their frequencies. Four-phonon collisions make 28% of the scattering of those that carry the heat.", "Half of the heat is carried by phonons below 179 cm⁻¹, and nine tenths below 565, in a spectrum that reaches 1115 and whose widest gap runs from 680 to 940. Half is carried by free paths of over 0.68 nm, in modes that hold 5.8% of the heat capacity. Half is carried by phonons that are faster than 2.7 km/s, and half by those that live longer than 0.29 ps. These medians follow whichever modes still carry the heat, so more scattering can raise them.", "By frequency, in steps of 100 cm⁻¹ from zero, the shares of the heat are 28, 25, 15, 9, 9, 6 and 4%, with 4% above 700. By branch, counted from the lowest at each wavevector, the first 6 carry 4, 8, 10, 10, 9 and 2%, and the other 42 together 56%.", "These are the 8 modes with the largest shares of the heat on this mesh of 490 wavevectors, each with its number of equivalent wavevectors, its frequency, speed and lifetime, and their joint share: branch 5 at q = (1/7, 1/5, 0), ×4, 87 cm⁻¹, 7.2 km/s, 1.1 ps, 2.5%; branch 3 at q = (1/7, 0, −1/7), ×2, 56 cm⁻¹, 6.2 km/s, 2.2 ps, 2.2%; branch 2 at q = (0, 0, 1/7), ×2, 31 cm⁻¹, 4.5 km/s, 3.4 ps, 1.6%; branch 2 at q = (0, 1/5, 1/7), ×4, 45 cm⁻¹, 3.9 km/s, 1.8 ps, 1.2%; branch 5 at q = (1/7, 1/5, 1/7), ×4, 108 cm⁻¹, 6.6 km/s, 0.72 ps, 1.1%; branch 1 at q = (1/7, 0, 0), ×2, 29 cm⁻¹, 3.5 km/s, 3.5 ps, 1.1%; branch 3 at q = (1/7, 1/5, −1/7), ×4, 53 cm⁻¹, 4.8 km/s, 1.1 ps, 1.1%; branch 2 at q = (1/7, 0, −1/7), ×2, 40 cm⁻¹, 4.5 km/s, 2.0 ps, 1.0%. The modes nearest Γ also stand for the longer waves that the mesh misses, so their shares, and those of the lowest frequencies, depend on the mesh. The four-phonon rates are sampled at random, so the lifetime and share of a mode that is scattered mostly that way can be far off.", "It would be 27% higher without four-phonon scattering, the same with one isotope of each element, and the same by relaxation times, which treat every collision as resisting the flow. Tunnelling between modes gives 56% of it, or 0.86 W/(m K), which is left out of the shares of the heat above. Our own correction for the longest sound waves, which phono3py's mesh samples poorly, gives 3% of the conductivity. In grains of 100 nm, whose walls scatter every phonon, it is 1.52 W/(m K), or 99% as much. That includes 0.86 W/(m K) of tunnelling, which was calculated again with the walls' scattering added to the modes' widths. Of the heat in those grains, tunnelling aside, half is carried below 183 cm⁻¹ and nine tenths below 568, and the lowest three branches carry 21%. With tunnelling, the conductivity within such a grain is 1.44 W/(m K) along a, 1.60 along b and 1.54 along c. Tunnelling isn't calculated again for the mean values without four-phonon scattering and with one isotope of each element, but is held at 0.86 W/(m K).", "By the fitted force constants, the lowest optical mode at Γ is 38 cm⁻¹, moving the atoms mostly along c, with 76% of its kinetic energy on Ca and 19% on O (15% on O2); and the lowest mode of the waves that double the cell, at q = (1/2, 1/2, 0), is 48 cm⁻¹, moving the atoms mostly along c, with 81% of its kinetic energy on Ca and 13% on O (11% on O2). Under 40 cm⁻¹ the fit can be off by tens of cm⁻¹, and can hide a weak instability. A mode can be low because its atoms are heavy, so these shares needn't show which atom is held most loosely.", "At 600 K its phonons are strongly damped. Heat then also shifts their frequencies, which is left out, and can change the value by a third or more.", "A separate calculation of its harmonic spectrum, by frozen waves, found no imaginary mode at its own wavevectors."]}, "run_times": {"this_property": ["Drawing of randomly displaced supercells: 2 s on 4 vCPUs (AMD EPYC).", "r²SCAN single point, 70 runs: from 6 s (64 atoms, 6 k-points) to 21 s (80 atoms, 12 k-points) on 16 vCPUs, summing to 12 min.", "r²SCAN single point, 20 runs: from 14 s (64 atoms, 4 k-points) to 21 s (80 atoms, 3 k-points) on 4 vCPUs (AMD EPYC), summing to 6.2 min.", "r²SCAN DFPT permittivity and Born charges with their ground state (16 atoms, 48 k-points, further k-points of its own for the field's response): 10 s on 16 vCPUs (AMD EPYC).", "phono3py and FourPhonon, phonon Boltzmann transport with three-phonon scattering and randomly sampled four-phonon processes, after a fit of force constants to given forces (16 atoms, 490 three-phonon q-points): 6.0 min on 16 vCPUs (Intel Xeon).", "Together these used 5.1 vCPU-hours."]}}